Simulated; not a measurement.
{"stack_from_the_bottom_up": "C54 TiSi2(001) | about 7.5 Cl atoms per nm² | C54 TiSi2(001)", "subject": "The electrical resistance and the adhesion of a join that holds foreign atoms, such as an etch, a precursor or the air leaves, as at the floor of a via in a chip's wiring.", "series": ["Conductors on both sides of about 7.5 Cl atoms per nm² (what changes is the conductor)", "C54 TiSi2(001) | about 7.5 Cl atoms per nm² | another conductor (what changes is that conductor, and with it the match of the lattices)", "Cl between two crystals of C54 TiSi2(001) (what changes is its amount)", "About 7.5 foreign atoms per nm² between two crystals of C54 TiSi2(001) (what changes is their element)"], "method": {"structure": "Plane-wave PAW r²SCAN in our DFT code, at 0 K, with a smooth cutoff centred on 450 eV and no spin–orbit coupling. The slab has 91 atoms and 59 Å², with vacuum beyond it and a dipole correction. Its crystals share one plane lattice, at which each bulk was relaxed along the normal. Each lead's outer planes keep that bulk's spacing, and the upper ones move as one block. The rest was relaxed with 12 k-points in the plane and 0.2 eV of Gaussian smearing, without spin.", "search": "The learned potentials PET-MAD-XS and PET-MAD proposed forms, in 2,025 relaxations and short anneals. Those varied each crystal's translation and twin, the foreign atoms' places, those of a compound's unlike atoms, and the number of each lead's atoms at its face (by whole formula units), which come from or go to its bulk. The first, independent searches ended 0.09, 0.16, 0.17 and 0.18 J/m² over PET-MAD's lowest, and others went on from their forms, so a lower one may well exist. r²SCAN relaxed 13 forms, and the lowest that kept both leads' crystals whole is given, whose start PET-MAD had put 0.12 J/m² over its own. The faces, their orientation and the repeat were chosen, and the foreign atoms were kept at the join and from forming a gas's molecules, so their loss wasn't tried.", "resistance": "Landauer transmission at zero bias between two semi-infinite perfect crystals, from plane-wave PAW DFT in our DFT code, in r²SCAN, PBEsol and LAK (the meta-GGA of Lebeda, Aschebrock and Kümmel), all on one structure. The junction's potential comes from a slab of 190 atoms, with about 15 Å or more of each crystal, k-points that span 38 Å or more, a Gaussian smearing of 0.1 eV and no search for lower electronic states. Each crystal's potential comes from a bulk run of its own. The plane waves fade out smoothly around 360 eV in r²SCAN, 390 eV in PBEsol and 570 eV in LAK. The conductance per area, G, is averaged over the electrons' energies at 300 K, with the atoms at rest, and is summed over 100 inequivalent k-points in r²SCAN, on a fixed mesh of 14×14. With G₁ and G₂ the perfect crystals' ballistic conductances, the specific resistance is 1/G − (1/G₁ + 1/G₂)/2, a formula that takes the arriving electrons' directions to be randomised. 1 fΩ m² is 10⁻¹⁵ Ω m².", "adhesion": "The work of separation is the least that was found for a cut at the join, with the foreign atoms free to take any place on either face, so a fast crack may need more. The leads' atoms only relax after each such move, though that can rebuild a face. None comes from or goes to the bulk on parting, so the faces keep any vacancies of the join. The potentials relaxed 686 partings, and r²SCAN their best 6. Those came from two independent searches, whose works differed by 0.01 J/m² (2.8%). They tried other places for the foreign atoms only in cuts that ran among them or within about a plane of the nearest, though then from any depth, and only relaxed the other cuts. Each half keeps the stack's plane lattice, and was shaken and relaxed by r²SCAN, with no other search for reconstructions. The energies are single points with 28 k-points and 0.15 eV of smearing, extrapolated to none, each with a search for lower electronic states, which tries other magnetic orders in r²SCAN only. PBEsol and RPBE use r²SCAN's structures, scaled evenly to their own mean volume of the two leads."}, "checks_and_errors": {"resistance": "This method missed its lab check. On sharp joins of 27 pairs of elemental metals, the main method differed from the resistances measured in cold, mostly sputtered multilayers by a factor of 1.8 on average, with 16 too high, and several off by over threefold. A magnet counted by a quarter of the sum of its two spins' resistances. Without the 4 pairs that mix most in those samples the mean factor was 1.6. Where two pairs' measurements differ by over 75%, it ordered them rightly 83% of the time. Through a layer of h-BN it was many orders of magnitude under the one measurement, whose transferred sheet may not have been in clean contact. We found no usable measurement for a conducting liner, a residue or a compound's join. As a second code, SIESTA with TBtrans repeated 88 of our smaller junctions in PBEsol, on the same structures and by the same formula. Of those, 53 had a liner or residue, and 81 were drawn at random. It gave no result on 2 more. It hadn't finished 2 more. Our DFT code's whole resistance differed from SIESTA's by a median 1.9%, and by at most 17%.", "adhesion": "Works of adhesion missed our lab check, on 12 similar pairs, nearly all with Cu. Clean cells at 0 K differed from the measurements, most of which were made hot, by 99% of their size on average (10 too high).", "our_tests_of_these_stacks": "In 12 stacks, longer leads with refined k-points moved the resistance by under 4%, but by 9% through graphene. In eight, denser k-points moved the work by under 1%. The structure is far less sure. Nearly tied forms have differed twofold in resistance. In ten such joins a repeat of 1.6 to 2 times the area, with nearly the same amount, changed the resistance by a median 11% and by up to 33%. It changed the work by a median 11% and by up to 43%, except that the weakest join's doubled. Those changes include any misses of the searches. In 12 drawn at random, a search of twice the effort from another seed ended over 0.01 J/m² lower twice and higher twice, by up to 0.09 J/m² (about 4% of a typical work). ", "limits": "A join with foreign atoms is in the lowest form that was found with the conductors' faces free to rearrange, and not as a process would leave it. Leads of one conductor are aligned or twinned, so their clean join has no ordinary grain boundary and little or no resistance, whereas two conductors' has its own. The repeat is too small for wide islands. Semilocal functionals can make an oxide or a halide conduct too well."}, "layers_in_r²SCAN": {"lower TiSi2": {"crystal": "C54", "axes_of_its_indices_A": [4.8, 8.2, 8.5], "surface_cells": 3, "principal_strains_in_the_plane_percent": [0.0, 0.0], "strain_along_the_normal_percent": 0.0}, "Cl": {"atoms": {"Cl": 4}, "atoms_per_nm2": 6.8, "range_of_their_heights_A": 2.18}, "upper TiSi2": {"crystal": "C54", "axes_of_its_indices_A": [4.8, 8.2, 8.5], "surface_cells": 3, "principal_strains_in_the_plane_percent": [0.0, 0.0], "strain_along_the_normal_percent": 0.0, "least_angle_between_its_closest_rows_and_those_of_the_crystal_below_deg": 0}, "the_conductor's_atoms_at_the_join_beyond_two_perfect_faces": -3}, "resistance": {"by_method": {"r²SCAN": {"specific_resistance_fOhm_m2": 12.7, "conductance_per_fOhm_m2": 0.06885, "perfect_crystal's_ballistic_conductance_per_fOhm_m2": 0.539, "percent_of_channels_reflected": 87.2, "change_in_the_resistance_on_every_other_k_point_percent": -3.0}, "PBEsol": {"specific_resistance_fOhm_m2": 11.3, "conductance_per_fOhm_m2": 0.07619, "perfect_crystal's_ballistic_conductance_per_fOhm_m2": 0.538, "percent_of_channels_reflected": 85.8, "change_in_the_resistance_on_every_other_k_point_percent": -3.3}, "LAK": {"specific_resistance_fOhm_m2": 13.9, "conductance_per_fOhm_m2": 0.06345, "perfect_crystal's_ballistic_conductance_per_fOhm_m2": 0.543, "percent_of_channels_reflected": 88.3, "change_in_the_resistance_on_every_other_k_point_percent": -3.0}}, "range_across_methods_as_percent_of_their_mean": 21.0, "what_it_adds_to_a_via_of_10_by_10_nm_in_r²SCAN_ohm": 127}, "adhesion": {"the weakest cut": {"work_of_separation_J_m2": {"r²SCAN": 0.43, "PBEsol": 0.49}, "Cl_atoms_on_each_half": {"lower": 1, "upper": 3}, "outer_layers_of_each_relaxed_half_ending_at_its_face": {"lower": "6 Si + 3 Ti / 4 Si + 1 Cl + 1 Ti (over 1.0 Å)", "upper": "6 Si + 3 Ti / 3 Cl + 1 Ti"}, "work_functions_of_the_parted_faces_in_r²SCAN_eV": {"lower half": 4.49, "upper half": 4.43}}}, "other_low_forms": [{"r²SCAN_energy_over_the_given_form_J_m2": 0.014, "the_conductor's_atoms_at_the_join_beyond_two_perfect_faces": 0, "r²SCAN_specific_resistance_fOhm_m2": 4.07}, {"r²SCAN_energy_over_the_given_form_J_m2": 0.033, "the_conductor's_atoms_at_the_join_beyond_two_perfect_faces": 0, "r²SCAN_specific_resistance_fOhm_m2": 4.83}], "with_copper_for_comparison": {"Cu(111) | about 7.5 Cl atoms per nm² | Cu(111)": {"specific_resistance_fOhm_m2": {"r²SCAN": 3.69, "PBEsol": 2.92, "LAK": 4.34}, "work_of_separation_J_m2": {"r²SCAN": 0.26, "PBEsol": 0.26}}}, "bonds_and_charges_in_r²SCAN": {"Cl": {"its_atoms": {"Cl": {"atoms": 4, "mean_bader_charge_e": -0.7}}, "their_neighbours": {"Cl-Si": {"shortest_A": 2.99}, "Cl-Cl": {"shortest_A": 3.3}, "Cl-Ti": {"shortest_A": 2.34, "within_2.96_A": {"for_each_atom": 2.2, "mean_A": 2.46}}}, "the_leads'_atoms_within_its_range_of_heights": {"Si": {"atoms": 1, "mean_bader_charge_e": -0.24}}, "the_leads'_atoms_that_it_touches_beyond_that_range": {"Ti": {"atoms": 6, "mean_bader_charge_e": 1.37}}}, "the leads' deeper relaxed planes": {"lower TiSi2": {"Si": {"atoms": 12, "mean_bader_charge_e": -0.6}, "Ti": {"atoms": 5, "mean_bader_charge_e": 1.27}}, "upper TiSi2": {"Ti": {"atoms": 6, "mean_bader_charge_e": 1.25}, "Si": {"atoms": 12, "mean_bader_charge_e": -0.61}}}, "net_bader_charge_e_per_nm2": {"Cl": -4.7}}, "notes": ["From the bottom up, the repeat's layers of atoms around the Cl are 6 Si + 3 Ti / 4 Si + 1 Cl + 1 Ti (over 1.0 Å) / 3 Cl + 1 Ti / 6 Si + 3 Ti, with 2.1, 2.5 and 2.4 Å between their mean heights. The plane there that the fewest bonds between the leads' atoms cross has 3% as many as in the lower crystal, counting a bond as fading from 2.62 to 2.93 Å.", "On parting, 1 Ti of the leads moved by over 1 Å (up to 1.9), and the work includes whatever that rebuilding gains."], "structure": {"about": "The relaxed slab. Its first 18 atoms and its next 18 are perfect crystal, which the lower and the upper lead continue.", "cell_A": [[8.2279, 0.0, 0.0], [-4.1139, 7.1682, 0.0], [0.0, 0.0, 37.0]], "atoms_A": [["Si", 2.777, 4.779, 8.63], ["Si", -1.337, 2.389, 8.63], ["Si", 2.777, 0.0, 8.63], ["Si", 1.337, 2.389, 8.63], ["Si", 5.451, 0.0, 8.63], ["Si", 5.451, 4.779, 8.63], ["Ti", 0.0, 4.779, 8.63], ["Ti", 4.114, 2.389, 8.63], ["Ti", 0.0, 0.0, 8.63], ["Si", 3.394, 3.584, 6.5], ["Si", 7.508, 1.195, 6.5], ["Si", -0.72, 5.973, 6.5], ["Si", 0.72, 3.584, 6.5], ["Si", 4.834, 1.195, 6.5], ["Si", -3.394, 5.973, 6.5], ["Ti", 2.057, 5.973, 6.5], ["Ti", -2.057, 3.584, 6.5], ["Ti", 2.057, 1.195, 6.5], ["Ti", 0.518, 6.248, 26.362], ["Ti", 4.632, 3.858, 26.362], ["Ti", 0.518, 1.469, 26.362], ["Si", -0.819, 3.858, 26.362], ["Si", 3.295, 1.469, 26.362], ["Si", 3.295, 6.248, 26.362], ["Si", 1.855, 3.858, 26.362], ["Si", 5.969, 1.469, 26.362], ["Si", -2.259, 6.248, 26.362], ["Ti", -1.539, 5.053, 28.492], ["Ti", 2.575, 2.663, 28.492], ["Ti", 6.689, 0.274, 28.492], ["Si", -0.202, 2.663, 28.492], ["Si", 3.912, 0.274, 28.492], ["Si", 3.912, 5.053, 28.492], ["Si", 1.238, 5.053, 28.492], ["Si", 5.352, 2.663, 28.492], ["Si", 1.238, 0.274, 28.492], ["Si", -0.006, 0.073, 14.664], ["Si", 1.868, 3.485, 14.782], ["Ti", 6.491, 2.685, 17.746], ["Si", 2.717, 2.295, 12.875], ["Si", 2.573, 7.086, 12.93], ["Si", -1.204, 4.799, 12.896], ["Si", 1.4, 0.127, 12.825], ["Si", 1.312, 4.886, 12.936], ["Si", 5.358, 2.223, 12.886], ["Ti", -0.018, 2.379, 12.96], ["Ti", 4.056, 0.009, 12.912], ["Ti", 4.109, 4.78, 13.085], ["Si", 3.398, 1.201, 10.738], ["Si", 3.403, 5.976, 10.861], ["Si", -0.738, 3.589, 10.794], ["Si", 0.678, 1.208, 10.777], ["Si", 0.728, 5.979, 10.739], ["Si", 4.828, 3.586, 10.853], ["Ti", 2.056, 3.607, 10.775], ["Ti", 6.169, 1.196, 10.757], ["Ti", -2.061, 5.969, 10.791], ["Ti", 2.641, 2.648, 19.915], ["Ti", 6.655, 0.308, 19.863], ["Ti", -1.558, 5.026, 19.876], ["Si", 3.856, 0.104, 20.043], ["Si", 5.458, 2.736, 20.044], ["Si", 0.001, 2.292, 15.663], ["Si", 1.31, 0.433, 20.019], ["Si", 3.867, 4.912, 20.065], ["Si", 1.289, 5.082, 19.982], ["Ti", 4.637, 1.458, 22.057], ["Ti", -3.601, 6.261, 22.065], ["Ti", 0.516, 3.845, 22.066], ["Si", -0.854, 6.217, 22.112], ["Si", 3.26, 3.844, 22.122], ["Si", -0.815, 1.499, 22.01], ["Si", 1.877, 6.236, 22.072], ["Si", -2.224, 3.889, 22.096], ["Si", 1.882, 1.48, 22.108], ["Ti", 2.575, 0.272, 24.226], ["Ti", 2.573, 5.053, 24.224], ["Ti", -1.532, 2.661, 24.205], ["Si", -0.2, 5.05, 24.222], ["Si", 3.914, 2.655, 24.223], ["Si", 8.003, 0.286, 24.2], ["Si", 5.368, 0.269, 24.211], ["Si", -2.878, 5.058, 24.219], ["Si", 1.245, 2.666, 24.226], ["Cl", 6.423, 0.264, 17.503], ["Cl", 3.914, 2.618, 17.484], ["Cl", -0.354, 7.134, 15.326], ["Si", -1.948, 3.418, 14.663], ["Ti", 4.048, 2.276, 15.073], ["Si", -0.135, 2.654, 19.774], ["Cl", -1.75, 5.078, 17.491]]}, "run_times": ["r²SCAN relaxation of a bulk crystal, in our DFT code (6 atoms): 24 s on 16 vCPUs (AMD EPYC).", "r²SCAN relaxation of the bulk crystals on their common plane lattice, in our DFT code (6 atoms): 42 s on 16 vCPUs (AMD EPYC).", "search for the stack's forms with the learned potentials PET-MAD-XS and PET-MAD, 10 runs (94 atoms): 817 to 2,711 s each on 16 vCPUs (AMD EPYC, Intel Xeon).", "r²SCAN relaxation of the stack, in our DFT code, 13 runs (91 to 97 atoms): 10 to 21 s each on one H200.", "r²SCAN single point of a strained bulk crystal, in our DFT code (6 atoms): 46 s on 16 vCPUs (AMD EPYC).", "r²SCAN single point, in our DFT code, 5 runs (42 to 94 atoms): 18 to 34 s each on one H200.", "search for the weakest cut with the learned potentials PET-MAD-XS and PET-MAD, 2 runs (91 atoms): 184 to 208 s each on 16 vCPUs (AMD EPYC).", "r²SCAN relaxation of one of the parted halves, in our DFT code, 12 runs (41 to 50 atoms): 7 to 11 s each on one H200.", "PBEsol relaxation of a bulk crystal, in our DFT code (6 atoms): 32 s on 16 vCPUs (AMD EPYC).", "PBEsol single point, in our DFT code, 3 runs (42 to 91 atoms): 12 to 21 s each on one H200.", "RPBE relaxation of a bulk crystal, in our DFT code (6 atoms): 37 s on 16 vCPUs (AMD EPYC).", "RPBE single point, in our DFT code, 3 runs (42 to 91 atoms): 16 to 21 s each on one H200.", "r²SCAN transmission in our DFT code, 3 runs (190 to 193 atoms): 50 to 54 s each on one H200.", "PBEsol transmission in our DFT code (190 atoms): 53 s on one H200.", "LAK transmission in our DFT code (190 atoms): 89 s on one H200."]}